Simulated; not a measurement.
{"formula": "CaCr2F12", "space_group": "P-1", "property": "relaxed structure and formation energy", "method": {"name": "r²SCAN+U+rVV10 (U = 1 eV on Cr)", "program": "dft", "known_error": "On oxides and halides with a U in our tests, it missed measured formation enthalpies by 0.03 eV per atom and volumes by 2% on average; but in 131 F-rich crystals, r²SCAN+rVV10, mostly without a U, made every volume smaller than the measured one, by 6% on average. Its competing phases and elements may have used any of our builds. Put on one zero, their energies agreed within 0.13 meV per atom in nine of ten, but about one magnetic run in fifty ended in another state."}, "notes": ["DFT took every step of the relaxation. No distortion of lower symmetry was looked for, except any that an order of spins or orbitals brings, so the crystal may be unstable against one.", "The hull is built from a list of measured and predicted phases of these elements, in the same method. Most of those were relaxed by a learned potential and then loosely by DFT, which in a few left the potential's cell as it was.", "The energies of the metals with a U, and of O₂, F₂ and Cl₂, each have a shift that is fitted to measured formation enthalpies.", "In our tests on fluorides of Cr and Co, the method favoured the metal's higher valence by about 0.2 eV per metal atom, which bears on the energy above the hull.", "A label such as F1 counts that element's sites, in the structure's order.", "The formation energy is relative to fcc Ca, Cr's fitted energy and F₂'s fitted energy.", "Our list of phases has no other structure of this formula, so none was compared.", "In our tests on five chlorides and bromides, the gap in r²SCAN with a U was up to 1.5 eV too narrow. We have tested no fluoride, whose gap may be several eV too narrow.", "r²SCAN+U+rVV10 can choose the wrong magnetic order, or give one to a crystal that really has none."], "caution": "Some of these results are doubtful; see the notes after them.", "values": {"formation_energy_eV_per_atom": -2.685, "energy_above_hull_meV_per_atom": 0, "band_gap_eV": 0.85, "gap_is_direct": false, "least_direct_gap_eV": 0.9, "density_g_per_cm3": 3.17, "volume_Å3_per_atom": 13.0, "magnetic_order": "ferromagnetic", "kind_of_order_is_decided_in_this_method": false, "net_moment_μB_per_formula_unit": 2.0, "dimensions_of_bonding": 2, "is_polar": false, "nearest_neighbours_Å": {"Cr–F": 1.71, "Ca–F": 2.25}, "neighbours": {"Ca": "6 F (4 at 2.25 and 2 at 2.27 Å) [CaF₆ octahedron, angles 83 to 97°]", "Cr": "6 F at 1.71 to 1.86 Å [CrF₆ octahedron, angles 83 to 100°]", "F1, F3 and F6": "1 Cr at 1.81 to 1.86 Å and 1 Ca at 2.25 to 2.27 Å", "F2, F4 and F5": "1 Cr at 1.71 to 1.72 Å"}, "shortest_distances_of_other_pairs_Å": {"Ca–Cr": 3.77}, "lowest_mixture_of_other_formulas": [{"formula": "CrF5", "space_group": "Pbcm", "share_of_atoms": 0.4, "formation_energy_eV_per_atom": -2.287, "structure_is_from": "the Materials Project"}, {"formula": "Ca2CrF8", "space_group": "C2/m", "share_of_atoms": 0.367, "formation_energy_eV_per_atom": -3.546, "structure_is_by_analogy": true}, {"formula": "CrF6", "space_group": "R-3", "share_of_atoms": 0.233, "formation_energy_eV_per_atom": -2.011, "structure_is_from": "the Materials Project"}], "energy_above_that_mixture_meV_per_atom": -1}, "structure": {"cell": {"a": 4.861, "b": 5.341, "c": 8.671, "alpha": 74.8, "beta": 90.55, "gamma": 64.96}, "sites": [["Ca", "1a", 0, 0, 0], ["Cr", "2i", 0.2441, 0.5215, 0.7241], ["F", "2i", 0.0161, 0.2752, 0.1542], ["F", "2i", -0.0031, 0.7358, 0.549], ["F", "2i", 0.0424, 0.2988, 0.7719], ["F", "2i", 0.4161, 0.7449, 0.7138], ["F", "2i", 0.4871, 0.2878, 0.6303], ["F", "2i", 0.5042, 0.718, 0.0821]], "relaxed_in": "r²SCAN+U+rVV10 (U = 1 eV on Cr)", "before_relaxation": {"source": "a calculated one from the Materials Project", "space_group": "P-1", "cell": {"a": 5.043, "b": 5.464, "c": 8.737, "alpha": 74.41, "beta": 89.9, "gamma": 63.15}, "sites": [["Ca", "1a", 0, 0, 0], ["Cr", "2i", 0.2479, 0.5182, 0.7244], ["F", "2i", 0.001, 0.2757, 0.1531], ["F", "2i", 0.0017, 0.7315, 0.5506], ["F", "2i", 0.0633, 0.2945, 0.7806], ["F", "2i", 0.4168, 0.7354, 0.7064], ["F", "2i", 0.4893, 0.2824, 0.6303], ["F", "2i", 0.4968, 0.7169, 0.0846]]}}, "notes_on_the_results": {"notes": ["The lowest orders that were compared lie within 1 meV per magnetic atom of each other, so in this method the crystal would order only below about 10 K, if at all, unless other pairs of spins couple more strongly.", "Through its 6 F, Ca shares corners with 6 Cr. Through its 6 F, Cr shares corners with 3 Ca.", "The strongest bonds, judged by their lengths, form layers, and the shortest contact between those is F–F at 2.74 Å.", "The magnetic order is undecided, since the lowest states are too close to rank with confidence.", "Occupations of the d shells' natural orbitals, out of 1 for each spin, with U = 1 eV on Cr: Cr, majority 0.96, 0.40 × 2, 0.35, 0.33 and minority 0.36 × 2, 0.28, 0.27, 0.21.", "The electrons with a U may settle in several states, and this is the lowest that a search found in this cell.", "The band gap is indirect, from a point near k = (−0.43, 0.2, 0.45) to Γ. Both edges of the gap belong to the majority spin. The least direct gap within one spin lies at a point near k = (0.51, 0.2, −0.44). Here k is in the reciprocal axes of the conventional cell."]}, "run_times": {"relaxation_and_ground_state": ["The learned potential PET-OMat, first guess at the structure, which DFT may not use (15 atoms): 10 s on 4 vCPUs (AMD EPYC).", "r²SCAN+U+rVV10 single point, 51 runs: from 7 s (15 atoms, 48 k-points, spin-polarised) to 38 s (15 atoms, 256 k-points, spin-polarised) on 16 vCPUs (AMD EPYC), summing to 15 min.", "r²SCAN+U+rVV10 single point, 4 runs (15 atoms, 32 k-points, spin-polarised, light settings): 8 to 17 s each on 4 vCPUs (AMD EPYC), summing to 55 s.", "r²SCAN+U+rVV10 search for the lowest filling of the orbitals, 4 runs (15 atoms, spin-polarised, light settings): from 22 s (18 k-points) to 4.7 min (12 k-points) on 4 vCPUs (AMD EPYC), summing to 8.8 min.", "r²SCAN+U+rVV10 relaxation, 8 runs (spin-polarised): from 19 s (15 atoms, 48 k-points, 6 steps) to 75 s (30 atoms, 112 k-points, 2 steps) on 16 vCPUs (AMD EPYC), summing to 5.7 min.", "r²SCAN+U+rVV10 single point with band energies, 2 runs (15 atoms, 224 k-points, spin-polarised): 21 s (bands at 37 k-points) and 33 s (bands at 335 k-points) on 16 vCPUs (AMD EPYC).", "Together these used 6.5 vCPU-hours."]}}